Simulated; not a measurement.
{"formula": "NpI2Cl3", "space_group": "Imm2", "property": "refractive index and optical absorption", "method": {"name": "r²SCAN+rVV10 by independent particles, moved to HSE06's gap, without excitons, local fields, phonons or spin–orbit coupling", "program": "dft", "known_error": "We have no test on magnets, and in our tests on 54 other crystals with direct gaps over 1.2 eV, it missed the refractive index measured below the gap by 3% on average."}, "notes": ["Spin–orbit coupling, which is left out, splits a partly filled f shell, and may change the gap and this spectrum markedly.", "The onsets share the error of HSE06's gap. We have no test on such magnets, and in our tests on four magnetic dioxides of actinides HSE06 missed the measured gap by 0.3 eV on average.", "The remaining notes are on the crystal's structure and ground state.", "A partly filled 5f shell has several states in r²SCAN, and a calculation can end in one that is up to 0.1 eV per atom above the lowest, with another gap and another ranking of the magnetic orders.", "The ground state's moments on neptunium are the spins alone, without the orbital moments that spin–orbit coupling brings. The real moments on neptunium, and their order, may be quite different, or they may vanish.", "r²SCAN puts the filled 5f levels of neptunium too high and the empty ones too low, so the real gap may be much wider than r²SCAN's, as it was by 1.5 to 2 eV in our tests of three dioxides.", "r²SCAN+rVV10 can choose the wrong magnetic order, or give one to a crystal that really has none."], "caution": "Some of these results are doubtful; see the notes after them.", "values": {"refractive_index_at_long_wavelengths": 2.39, "electronic_permittivity": 5.86, "refractive_index_at_589_nm": 2.43, "refractive_index_at_589_nm_by_polarisation": {"along a": 1.76, "along b": 3.01, "along c": 2.53}, "birefringence_at_long_wavelengths": 0.992, "birefringence_at_589_nm": 1.254, "abbe_number": null, "onset_of_direct_absorption_at_1_per_μm_eV": 0.73, "onset_above_band_gap_eV": 0.11, "onset_of_direct_absorption_at_10_per_μm_eV": 0.93, "direct_absorption_at_589_nm_per_μm": 15, "efficiency_of_an_ideal_solar_cell_0.5_μm_thick_by_direct_absorption_percent": 18.6}, "structure": {"cell": {"a": 5.36, "b": 7.674, "c": 12.971}, "sites": [["Np", "2a", 0, 0, 0], ["I", "4d", 0, 0.2552, 0.162], ["Cl", "2b", 0, 0.5, 0.4965], ["Cl", "4d", 0, 0.236, 0.8709]], "relaxed_in": "r²SCAN+rVV10", "starting_structure": "a calculated one from the Alexandria database"}, "ground_state": {"method": "r²SCAN+rVV10", "program": "dft", "energy_above_hull_meV_per_atom": 314, "magnetic_order": "antiferromagnetic"}, "notes_on_the_results": {"notes": ["Every transition is moved up by 0.05 eV, which makes the least direct gap 0.63 eV, as in HSE06. That is also its band gap, to within 0.02 eV.", "The transition across r²SCAN+rVV10's least direct gap is weak: its Kane energy 2|p|²/m is 0.01 eV, as a mean over polarisations (0.01 along a, 0.02 along b and 0.00 along c). No transition at that point up to 3.0 eV higher has a mean Kane energy of 1 eV.", "Some polarisation reaches 1 per μm at 0.69 eV, and at 1.57 eV all of them do, a spread of 0.88 eV. By axis, it is first reached at 1.56 eV along a, 0.80 eV along b and 0.69 eV along c. In between, the strongest absorption falls back to 1.2 per μm, at 0.80 eV.", "Up to 8 eV, the mean ε₂, smoothed by 0.1 eV, has 8 peaks, of which the lowest in energy and the most prominent are 5.7 at 1.0 eV, 3.5 at 2.2 eV, 3.0 at 4.2 eV and 2.1 at 6.5 eV.", "Light of 589 nm lies above the direct gap, so the index there is the real part of a complex one, which we haven't tested and which can change fast with the wavelength. The mean index doesn't rise from 656 nm to 486, where it is 2.22 and 1.41, so it has no Abbe number.", "The mean indices, the absorption, its onsets and the efficiency are from n and k averaged over the three principal polarisations, whose permittivities are the eigenvalues of the complex tensor. The electronic permittivity is the mean of those eigenvalues in the static limit, and so needn't be the mean index squared. At 589 nm the three polarisations have indices of 1.76, 2.53 and 3.01, and coefficients 4πk/λ of 2.2, 9.1 and 35 per μm. Where the polarisations differ much, a real film or powder can be far from their mean, depending on its grains' size and orientation.", "Sunlight (AM1.5G) offers 61.4 mA/cm² above the band gap of 0.62 eV, of which a film 500 nm thick on a mirror, with no reflection at its front, absorbs 57.5. With only the radiative loss of a perfect absorber with that gap, a film's efficiency would be 18.6%.", "In a magnet one shift for all transitions is crude, and those within an ion's own shell, which colour many such crystals, are missing. Local fields would lower the index and the absorption most for light polarised perpendicular to its chains. With Np, spin–orbit coupling could lower the edge by anything from almost nothing to about 1.2 eV, and no value from this spectrum is corrected for that. If p, d or f levels of Np and I form a band edge, spin–orbit coupling mixes them, which can brighten a weak or forbidden transition, though not one that parity forbids, and can shrink the spread between polarisations. r²SCAN+rVV10 misplaces the f levels of Np, so the transitions from or to them are unreliable.", "The order of its spins splits polarisations that the given structure makes alike, so the spread of the onsets is unsure, and the birefringence may owe something to that order.", "Where absorption is strong near so narrow a direct gap, a small error in that gap changes the index greatly, even at long wavelengths. So the index, the permittivity and any birefringence may be far off."]}, "run_times": {"this_property": ["HSE06 single point with band energies (12 atoms, 18 k-points, bands at 5 k-points, spin-polarised): 11 min on 16 vCPUs (Intel Xeon).", "HSE06 single point with band energies (12 atoms, 18 k-points, bands at 5 k-points, spin-polarised): 4.6 min on 32 vCPUs (Intel Xeon).", "PBEsol+U single point, 2 runs (12 atoms, 9 k-points, spin-polarised): 8 to 11 s each on 4 vCPUs (AMD EPYC).", "PBEsol+U search for the lowest filling of the orbitals (12 atoms, 9 k-points, spin-polarised, light settings): 34 s on 4 vCPUs (AMD EPYC).", "r²SCAN+rVV10 single point with independent-particle optics, 2 runs (12 atoms, 96 k-points, spin-polarised): 69 s (1 k-point for the optics, 47 empty bands) and 25 min (112 empty bands, k·p interpolation between the k-points) on 16 vCPUs.", "Together these used 13 vCPU-hours."]}}